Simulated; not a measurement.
{"formula": "Na2Ti2As2O", "space_group": "I4/mmm", "property": "sound speeds, the Debye temperature, and rough estimates of the thermal conductivity", "method": {"name": "Christoffel's equation for sound, starting from the crystal as relaxed in SCAN", "program": "VASP 6.6.1", "in_general": "The elastic constants, from strained cells in the ground state's own method, give the speeds and the Debye temperature. Cahill's model gives the conductivity of a glass, and Slack's formula a rough one for the crystal, with no scattering calculated and the anharmonicity guessed from Poisson's ratio. In our test on 51 measured crystals, with r²SCAN's elastic constants, Slack's was typically off by a factor of 2.6, either way. The ground state's own program gives the stresses. Our own scripts fit the elastic constants to them, and apply the published formulas."}, "values": {"longitudinal_sound_speed_of_a_polycrystal_in_km/s": null, "shear_sound_speed_of_a_polycrystal_in_km/s": null, "Debye_mean_of_the_sound_speeds_in_km/s": null, "highest_sound_speed_in_any_direction_in_km/s": null, "lowest_sound_speed_in_any_direction_in_km/s": null, "acoustic_impedance_of_a_polycrystal_in_MRayl": null, "Debye_temperature_from_the_elastic_constants_in_K": null, "least_lattice_thermal_conductivity_at_300_K_by_Cahill's_model_in_W/(m_K)": null, "lattice_thermal_conductivity_at_300_K_by_Slack's_formula_in_W/(m_K)": null}, "structure": {"cell": {"a": 4.053, "c": 15.138}, "sites": [["Na", "4e", 0, 0, 0.181], ["Ti", "4c", 0, 0.5, 0], ["As", "4e", 0, 0, 0.3813], ["O", "2a", 0, 0, 0]], "relaxed_in": "SCAN", "starting_structure": "a calculated one from the Materials Project"}, "notes_on_the_results": {"notes": ["Sound, from the elastic constants by VASP's SCAN: not settled, since a strained cell's calculation failed."]}, "run_times": {"this_calculation": ["The learned potential PET-OMat, finite-difference Hessian to precondition DFT's relaxation, 7 runs (28 atoms): 10 to 14 s each on 4 vCPUs (AMD EPYC), summing to 88 s.", "VASP, SCAN relaxation in a fixed cell for the elastic constants, 6 runs (28 atoms, 6×6×6 k-mesh, spin-polarised): from 2.2 h (5 steps) to 8.5 h (10 steps) on 32 vCPUs, summing to 33 h.", "VASP, SCAN relaxation in a fixed cell for the elastic constants, unfinished (28 atoms, 6×6×6 k-mesh, spin-polarised): 10 h on 32 vCPUs (AMD EPYC).", "Together these used 1364 vCPU-hours."]}}